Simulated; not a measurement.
{"formula": "BiO(IO3)", "space_group": "Pca2_1", "property": "relaxed structure and ground state", "method": {"name": "r²SCAN+D4", "program": "dft", "in_general": "The crystal is relaxed with density functional theory in a plane-wave PAW code, using r²SCAN+D4, with spin. That is r²SCAN, a meta-GGA functional, with the D4 correction for dispersion forces. DFT starts from a learned potential's guess (PET-MAD or PET-OMat) where that lies near the starting structure, and from the starting structure too where the guess goes far. A few collinear magnetic orders are tried wherever a moment survives, and the relaxation keeps the starting symmetry unless such an order lowers it. All this is at 0 K, for perfectly ordered crystals, without zero-point energy, spin–orbit coupling or a Hubbard U. D4 adds an attraction between pairs of atoms, whose strength goes by their elements, their numbers of neighbours and their estimated charges, and a term for triples. For many elements the pairs' strength can change abruptly with the number of neighbours, which put steps of up to 40 meV per atom in the energies of their measured crystals as we scaled the cells. Such steps turned up with Be, Na, Mg, K, Ca, Cr, Mn, Fe, Co, Ni, Rb, Sr, Tc, Ru, Pd, In, Sn, Cs, Ba, Eu, Re, Os, Tl and Pb, though seldom with some of them. Smaller ones, of up to about 7 meV per atom, also turned up with some of the other elements, most often Mo and W.", "caveats": ["Spin–orbit coupling, which is left out, may narrow this gap. In our tests on 266 insulators with bismuth, pooled over methods from PBE and r²SCAN to hybrids and G₀W₀, it took 0.45 eV off the gap in the median, and up to 1.7."]}, "values": {"volume_Å3_per_atom": 14.82, "density_g_per_cm3": 7.47, "formation_energy_eV_per_atom": -0.842, "band_gap_eV": 2.85, "least_direct_gap_eV": 3.1, "magnetic_order": "none"}, "structure": {"cell": {"a": 5.633, "b": 11.053, "c": 5.714}, "sites": [["Bi", "4a", 0.0178, 0.1099, 0], ["I", "4a", 0.0022, 0.3675, 0.4753], ["O", "4a", 0.1199, 0.2197, 0.3824], ["O", "4a", 0.1534, 0.7025, 0.2223], ["O", "4a", 0.2385, 0.0016, 0.734], ["O", "4a", 0.2442, 0.4318, 0.1317]], "relaxed_in": "r²SCAN+D4", "starting_structure": "a measured one from the Crystallography Open Database", "before_relaxation": {"space_group": "Pca2_1", "cell": {"a": 5.658, "b": 11.039, "c": 5.748}, "sites": [["Bi", "4a", 0.0209, 0.1104, 0], ["I", "4a", 0.0023, 0.3671, 0.4755], ["O", "4a", 0.1206, 0.2196, 0.3801], ["O", "4a", 0.152, 0.7021, 0.2179], ["O", "4a", 0.2336, 0.0032, 0.7279], ["O", "4a", 0.2474, 0.4328, 0.1276]]}}, "measured": ["Measured at an unlisted temperature: a = 5.658 Å, b = 11.039 Å and c = 5.748 Å (Nguyen et al., Journal of the American Chemical Society, 2011; COD 4106584). The relaxed volume is 0.9% smaller. In the measured cell, the relaxed fractional coordinates put every atom within 0.04 Å of its measured place."], "notes_on_the_results": {"notes": ["Relaxed BiO(IO₃): space group Pca2_1, 24 atoms in the primitive cell, 14.82 Å³ per atom, 7.47 g/cm³", "Neighbours: Bi has 7 O at 2.26 to 2.78 Å [1 more O at 3.18 Å]. I has 5 O (3 at 1.83 to 1.84 and 2 at 2.49 to 2.56 Å) [IO₃ trigonal pyramid]. O1 has 1 I at 1.84 Å and 2 Bi at 2.47 and 2.57 Å. O2 has 1 I at 1.83 Å and 1 Bi at 2.78 Å (I–O–Bi 126°). O3 has 4 Bi at 2.26 to 2.51 Å. O4 has 2 I at 1.83 and 2.49 Å (135° apart). The shortest Bi–Bi distance is 3.72 Å.", "The strongest bonds, judged by their lengths, form layers, and the shortest contact between those is I–O at 2.76 Å.", "Formation energy: −0.842 eV per atom, from rhombohedral Bi (space group R-3m), solid I₂ (space group Cmce) and O₂ molecules.", "Magnetism: no moments survive from a start with parallel spins.", "Band gap (r²SCAN+D4): 2.85 eV, indirect, from a point near k = (0.42, 0.5, 0) to the zone-boundary point k = (0, 0.5, 0). The least direct gap is 3.10 eV, at a point near k = (0.06, 0.5, 0). Spin–orbit coupling, which is left out, may narrow this gap. In our tests on 266 insulators with bismuth, pooled over methods from PBE and r²SCAN to hybrids and G₀W₀, it took 0.45 eV off the gap in the median, and up to 1.7. Here k is in the reciprocal axes of the conventional cell."]}, "run_times": {"this_calculation": ["r²SCAN+D4 single point (24 atoms, 24 k-points, spin-polarised): 29 s on 4 vCPUs (AMD EPYC).", "r²SCAN+D4 relaxation, 2 runs (24 atoms): 15 s (120 k-points, 2 steps) and 20 s (24 k-points, 11 steps) on 16 vCPUs (AMD EPYC).", "r²SCAN+D4 single point with band energies, 3 runs (24 atoms, 24 k-points): from 17 s (bands at 40 k-points) to 25 s (bands at 58 k-points) on 16 vCPUs, summing to 62 s.", "Together these used 28 vCPU-minutes."]}}